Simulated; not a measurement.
{"formula": "FePtInO6", "space_group": "P4_2nm", "property": "refractive index and optical absorption", "method": {"name": "r²SCAN+U by independent particles, moved to HSE06's gap, without excitons, local fields, phonons or spin–orbit coupling", "program": "dft", "known_error": "We have no test on magnets, and in our tests on 54 other crystals with direct gaps over 1.2 eV, it missed the refractive index measured below the gap by 3% on average."}, "notes": ["Those differ slightly, which adds to the error of any difference between the runs, and can by itself fail a check.", "Spin–orbit coupling, which is left out, may change the gap and this spectrum.", "The onsets share the error of HSE06's gap. In our tests on 44 magnetic insulators of 3d metals, HSE06 missed the measured gap, mostly an edge of absorption, by 0.7 eV on average, and was usually too wide.", "The remaining notes are on the crystal's structure and ground state.", "The magnetic orders were compared without spin–orbit coupling, which is strong on Pt, and can change which is lowest.", "r²SCAN+U can choose the wrong magnetic order, or give one to a crystal that really has none."], "caution": "Some of these results are doubtful; see the notes after them.", "values": {"refractive_index_at_long_wavelengths": 3.97, "electronic_permittivity": 15.7, "refractive_index_at_589_nm": 2.01, "refractive_index_at_589_nm_by_polarisation": {"across c": 1.99, "along c": 2.07}, "birefringence_at_long_wavelengths": 0.36, "birefringence_at_589_nm": 0.076, "abbe_number": null, "onset_of_direct_absorption_at_1_per_μm_eV": 0.92, "onset_above_band_gap_eV": 0.08, "onset_of_direct_absorption_at_10_per_μm_eV": 0.96, "direct_absorption_at_589_nm_per_μm": 46, "efficiency_of_an_ideal_solar_cell_0.5_μm_thick_by_direct_absorption_percent": 26.6}, "structure": {"cell": {"a": 4.652, "c": 9.524}, "sites": [["Fe", "2a", 0, 0, 0], ["Pt", "2a", 0, 0, 0.3323], ["In", "2a", 0, 0, 0.6646], ["O", "4c", 0.1818, 0.1818, 0.1676], ["O", "4c", 0.1998, 0.1998, 0.4866], ["O", "4c", 0.2098, 0.2098, 0.8384]], "relaxed_in": "r²SCAN+U (U = 2.5 eV on Fe)", "starting_structure": "a calculated one from the Alexandria database"}, "ground_state": {"method": "r²SCAN+U", "program": "dft", "energy_above_hull_meV_per_atom": 189, "magnetic_order": "antiferromagnetic"}, "notes_on_the_results": {"notes": ["Every transition is moved up by 0.65 eV, which makes the least direct gap 0.92 eV, as in HSE06. The band gap in HSE06 is 0.84 eV, and without phonons nothing is absorbed between the two.", "The transition across r²SCAN+U's least direct gap is weak: its Kane energy 2|p|²/m is 0.05 eV, as a mean over polarisations (0.08 across c and 0.00 along c). No transition at that point up to 3.0 eV higher has a mean Kane energy of 1 eV. But absorption is strong just above that gap, so the transition across the least direct gap doesn't describe the edge.", "The polarisations' onsets lie close together: their spread, from where one reaches 1 per μm to where all do, is 0.01 eV.", "Up to 8 eV, the mean ε₂, smoothed, has peaks of 27 at 1.4 eV, 4.0 at 3.6 eV, 6.1 at 4.3 eV and 5.9 at 6.6 eV.", "Light of 589 nm lies above the direct gap, so the index there is the real part of a complex one, which we haven't tested and which can change fast with the wavelength. The mean index doesn't rise from 656 nm to 486, where it is 2.37 and 1.15, so it has no Abbe number.", "Sunlight (AM1.5G) offers 52.5 mA/cm² above the band gap of 0.84 eV, of which a film 500 nm thick on a mirror, with no reflection at its front, absorbs 52.0 by direct transitions. With only the radiative loss of a perfect absorber with that gap, a film's efficiency would be 26.6%. That is as uncertain as the absorption near the edge.", "The shift exceeds the gap that it corrects, so the strength of the absorption near the edge is uncertain. Where that absorption is strong, the index is uncertain too, even at long wavelengths. In a magnet one shift for all transitions is crude, and those within an ion's own shell, which colour many such crystals, are missing. If p, d or f levels of Pt form a band edge, spin–orbit coupling mixes them, which can brighten a weak or forbidden transition, though not one that parity forbids.", "HSE06 can hold up moments and open a false gap in a compound of a 4d or 5d metal that is really a metal, as many ruthenates and molybdates are.", "The remaining notes are on the crystal's structure and ground state.", "The ground state's band edges weren't searched for again with spin–orbit coupling, so its gap with that may be too wide.", "The crystal has moments on Pt, which has no U, and in our tests on such compounds so narrow a gap in r²SCAN+U was typically a seventh of HSE06's."]}, "run_times": {"this_property": ["HSE06 single point with band energies, 3 runs (36 atoms, 32 k-points, spin-polarised): from 2.3 min (bands at 6 k-points) to 6.3 min (bands at 4 k-points) on 32 vCPUs, summing to 11 min.", "PBEsol+U single point, 6 runs (36 atoms, 9 k-points, spin-polarised): 14 to 26 s each on 4 vCPUs (AMD EPYC), summing to 2.0 min.", "PBEsol+U search for the lowest filling of the orbitals (36 atoms, 9 k-points, spin-polarised, light settings): 1.7 min on 4 vCPUs (AMD EPYC).", "HSE06 single point with band energies (36 atoms, 32 k-points, bands at 4 k-points, spin-polarised): 3.7 h on 32 vCPUs (AMD EPYC).", "r²SCAN+U single point with independent-particle optics, 2 runs (36 atoms, 100 k-points, spin-polarised): 64 s (1 k-point for the optics, 81 empty bands) and 32 min (135 empty bands) on 16 vCPUs (AMD EPYC).", "Together these used 133 vCPU-hours."]}}